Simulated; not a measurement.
{"material": "amorphous SiO₂/largely crystalline HfO₂ with an oxide layer of Te, at 10.9×10¹⁴ cations/cm²", "family": "thinner and thicker dipole layers between amorphous silica and largely crystalline hafnia", "design": {"dopant": "Te", "codopant": null, "share": 50, "cations": 12}, "added_cations_1e14_per_cm2": {"Te": 10.88}, "method": "Learned potentials made this structure. NEP89 quenched the two films, and PET-MAD relaxed them, and then, with every mass set to 25 u, melted the middle of the stack at 5000 K, held it at 3200 K for 4.5 ps, cooled it to 1400 K in 9 ps and then to 100 K, and relaxed it. r²SCAN at 500 eV (PAW, Γ point, dipole correction) then relaxed it for up to 12 steps, towards 0.12 eV/Å. Atoms tagged 0 stayed where the potentials put them, and those tagged 2 moved as one body. The undoped stacks' and crystalline oxides' values were calculated beforehand in the DFT code, with the same PAW files. A threshold shift is the vacuum step of a blank, which is the same stack with a layer of HfO₂, less this stack's. The blank's layer has as many cations as this one. What HSE06 adds to the blank is taken from a blank with eight. No cell was tested for whether bonds still join the silica to the hafnia.", "check_against_measurements": "At this dose the method failed its check. With La, Al and Y, mean shifts from the blank were 0.37 V off, where predicting no shift gives 0.29, though the three came out in the measured order. From the stack with no layer, which wasn't the check's zero, they were 0.20 V off. The measured values were interpolated or scaled from other doses, and the other elements and quantities are unchecked at this one. No measured shift was compared for Te.", "limits": "There is no silicon channel, gate metal or fixed charge, and the layer was put at the interface by hand. The potentials have no explicit long-range electrostatics. PET-MAD's energies favour large dipoles more than r²SCAN's do, so it probably exaggerates differences between layers. The slab's free faces can set its gap. The melt's height is fixed by an assumed volume for each oxide, which the added thickness mostly repeats.", "note": "This is one small glass. Its step scatters from glass to glass by 0.6 to 1.2 V, depending on the layer, so only the mean of many is a prediction. A state's shares are as the DFT code divides it among the atoms, and another division would give other shares.", "zero_of_the_shifts": "The blank only adds HfO₂ to HfO₂, which should shift nothing, yet its vacuum step lies 0.41 ± 0.05 V from that of the stack with no layer, for an unknown cause. So the zero of these shifts is unsure by about that much, and those from the blank were mostly more negative than the measured ones.", "threshold_shift_of_all_cells_V": {"mean": -0.941, "standard_error": 0.08, "cells": 128, "mean_from_the_stack_with_no_layer": -0.531}, "r2SCAN": {"vacuum_step_hafnia_less_silica_eV": -0.36, "slab_gap_eV": 3.254, "highest_filled_state_shares": {"Si": 0.0, "O": 0.75, "Hf": 0.02, "Te": 0.23}, "lowest_empty_state_shares": {"Si": 0.01, "O": 0.45, "Hf": 0.02, "Te": 0.52}, "threshold_shift_V": -1.327, "largest_force_left_eV_per_angstrom": 0.164, "dopants": {"Te": {"effective_coordination_number": 3.32, "oxygen_bond_angstrom": 1.928, "share_of_its_oxygens_on_Si": 0.27, "share_of_its_oxygens_on_Hf": 0.51}}, "Si_O_Si_bridges": 43, "oxygens_on_one_Si": 10, "O_O_bonds": 0}, "structure_from_the_learned_potentials": {"cell_angstrom": [10.5, 10.5, 32.0], "elements": "Si O Si O O O O O O Si O O O O Si Si O Si O Si O O O O Si O Si Si O O Si O O Si Si Si O O O Si O Si O O O Si Si Si Si O O O O O O O O O O O Si Si O O Si O O Si O O O O Hf O O O O O O O O O O O Hf Hf Hf O Hf O O O O O Hf Hf O O Hf O Hf O O O Hf O O O O Hf Hf O O Hf O O O O Hf Hf O O Hf Hf O O Hf O O Hf O O O Hf Hf O O O Hf O Hf O Hf O Te O O O O O O O Te Te O Te Te O O O O Te O O O Te O O Te O Te O Te O Te O O Te O O", "tags": "111010101100101011100001100001100000100110101101111001101110001000011100111121222112111212221112212122221211222122212111211211122111122112212222111111111111111111111111111111111111", "positions_angstrom": [[4.847, 9.331, 11.36], [10.144, 1.302, 10.411], [2.889, 5.048, 13.883], [9.895, 1.526, 6.308], [5.743, 3.54, 12.693], [2.95, 8.216, 5.586], [2.508, 6.607, 13.924], [3.954, 6.67, 9.01], [8.769, 3.362, 11.526], [9.503, 1.906, 11.791], [7.539, 0.433, 5.539], [5.524, 9.154, 5.51], [10.034, 5.704, 11.118], [8.316, 4.594, 7.951], [7.701, 9.886, 11.727], [4.426, 3.384, 8.833], [3.679, 1.886, 12.6], [6.992, 5.269, 8.698], [2.045, 1.957, 10.655], [0.412, 2.685, 6.851], [1.203, 8.597, 7.497], [1.874, 0.763, 8.475], [1.94, 2.366, 6.434], [6.397, 6.773, 8.292], [8.219, 7.253, 13.448], [10.326, 4.081, 6.286], [7.068, 9.426, 5.981], [8.041, 10.284, 8.58], [0.317, 2.795, 8.479], [5.421, 8.422, 10.157], [2.83, 0.899, 11.613], [9.375, 7.399, 7.531], [2.1, 6.208, 7.08], [9.219, 7.242, 5.914], [4.06, 9.236, 6.24], [2.875, 1.327, 7.285], [0.171, 2.202, 12.891], [3.12, 4.274, 8.505], [8.546, 5.795, 5.588], [8.622, 4.967, 11.339], [6.132, 9.941, 12.154], [1.636, 7.568, 6.307], [8.282, 8.491, 12.369], [5.764, 4.244, 8.48], [7.488, 5.325, 10.246], [4.3, 3.261, 11.989], [8.265, 1.59, 6.416], [5.1, 7.744, 8.719], [0.576, 6.824, 10.627], [4.534, 3.087, 10.411], [7.74, 9.95, 10.108], [0.289, 7.352, 5.381], [3.415, 0.221, 6.241], [8.108, 5.743, 12.7], [1.37, 7.583, 11.801], [9.588, 9.929, 8.245], [6.894, 7.135, 14.355], [3.931, 0.02, 10.773], [8.46, 0.724, 12.232], [7.849, 1.303, 7.995], [10.303, 8.498, 8.294], [2.657, 5.803, 8.554], [1.538, 5.994, 9.666], [7.112, 9.356, 7.613], [8.732, 4.411, 6.407], [4.313, 8.902, 7.791], [8.168, 8.371, 5.379], [0.944, 1.682, 9.489], [1.907, 10.299, 12.34], [10.37, 8.028, 9.825], [4.19, 2.051, 7.931], [7.878, 3.098, 5.915], [6.157, 1.524, 18.618], [2.484, 5.282, 21.529], [3.194, 2.899, 20.541], [5.441, 0.883, 20.658], [0.801, 4.292, 26.62], [4.342, 6.113, 22.964], [4.302, 4.292, 26.62], [0.802, 9.541, 26.62], [9.554, 1.883, 24.611], [4.306, 0.734, 23.04], [5.976, 6.094, 21.041], [7.802, 9.54, 26.619], [9.733, 1.944, 22.495], [0.769, 9.903, 20.939], [6.166, 7.488, 22.506], [4.303, 9.54, 26.62], [2.468, 7.04, 22.478], [6.053, 9.858, 24.8], [6.05, 1.885, 24.611], [9.553, 9.857, 24.799], [6.912, 4.274, 14.881], [8.551, 2.013, 14.572], [0.586, 4.69, 21.04], [2.551, 8.39, 26.191], [4.299, 7.1, 26.558], [10.069, 0.986, 20.729], [9.553, 3.141, 26.193], [6.778, 1.945, 16.68], [4.303, 5.726, 25.09], [7.804, 4.291, 26.621], [7.805, 7.099, 26.561], [4.304, 1.851, 26.567], [9.513, 7.412, 22.516], [2.552, 4.61, 24.802], [2.676, 0.177, 21.145], [4.804, 7.563, 18.267], [9.553, 4.605, 24.798], [6.053, 3.14, 26.194], [9.553, 8.39, 26.191], [2.463, 1.135, 18.339], [0.802, 7.099, 26.564], [4.304, 0.478, 25.094], [2.546, 7.136, 24.606], [0.95, 3.153, 22.446], [0.803, 1.85, 26.566], [3.983, 8.425, 12.445], [4.434, 4.691, 21.343], [9.495, 2.267, 19.145], [2.554, 1.888, 24.612], [3.248, 9.178, 16.433], [7.712, 4.952, 21.039], [2.552, 3.142, 26.195], [0.863, 8.414, 22.293], [9.528, 6.024, 21.065], [2.644, 1.925, 22.439], [6.054, 4.608, 24.802], [6.053, 7.134, 24.608], [5.889, 1.884, 22.493], [7.779, 5.864, 22.921], [2.871, 7.692, 20.472], [6.262, 3.54, 21.399], [7.804, 0.476, 25.093], [0.802, 5.727, 25.09], [7.802, 1.211, 22.852], [0.708, 6.007, 22.998], [7.802, 1.849, 26.562], [0.804, 0.478, 25.094], [10.187, 1.008, 17.804], [7.805, 5.725, 25.091], [9.556, 7.133, 24.608], [6.052, 8.391, 26.19], [2.554, 9.862, 24.803], [2.753, 3.035, 18.669], [5.527, 10.205, 17.99], [1.129, 9.454, 19.024], [8.494, 6.302, 16.644], [7.909, 0.44, 19.308], [7.862, 5.685, 19.155], [10.117, 8.618, 16.75], [4.194, 3.234, 22.78], [1.205, 10.453, 17.372], [2.214, 8.487, 13.226], [3.34, 4.536, 12.372], [4.999, 8.752, 16.842], [0.167, 2.874, 14.729], [4.626, 2.684, 18.349], [6.488, 8.82, 20.664], [1.122, 5.81, 19.351], [9.455, 3.812, 17.593], [4.347, 9.695, 20.569], [9.161, 3.438, 21.183], [9.366, 8.833, 20.726], [4.297, 4.923, 14.783], [2.745, 6.672, 18.836], [1.756, 4.096, 14.482], [0.808, 0.63, 22.931], [5.868, 5.354, 13.671], [0.729, 3.181, 19.6], [7.948, 9.046, 19.47], [3.883, 5.209, 19.317], [10.184, 6.915, 16.107], [4.444, 8.691, 22.226], [6.761, 2.252, 14.836], [1.13, 1.496, 15.412], [9.635, 7.318, 14.26], [7.762, 4.636, 17.614], [7.527, 3.009, 19.047], [7.85, 8.424, 22.885]]}, "structure_after_r2SCAN": {"cell_angstrom": [10.5, 10.5, 32.0], "elements": "Si O Si O O O O O O Si O O O O Si Si O Si O Si O O O O Si O Si Si O O Si O O Si Si Si O O O Si O Si O O O Si Si Si Si O O O O O O O O O O O Si Si O O Si O O Si O O O O Hf O O O O O O O O O O O Hf Hf Hf O Hf O O O O O Hf Hf O O Hf O Hf O O O Hf O O O O Hf Hf O O Hf O O O O Hf Hf O O Hf Hf O O Hf O O Hf O O O Hf Hf O O O Hf O Hf O Hf O Te O O O O O O O Te Te O Te Te O O O O Te O O O Te O O Te O Te O Te O Te O O Te O O", "tags": "111010101100101011100001100001100000100110101101111001101110001000011100111121222112111212221112212122221211222122212111211211122111122112212222111111111111111111111111111111111111", "positions_angstrom": [[4.818, 9.356, 11.34], [10.126, 1.331, 10.425], [2.921, 5.078, 13.847], [9.895, 1.526, 6.308], [5.734, 3.499, 12.687], [2.95, 8.216, 5.586], [2.583, 6.647, 13.89], [3.954, 6.67, 9.01], [8.734, 3.409, 11.532], [9.475, 1.957, 11.796], [7.539, 0.433, 5.539], [5.524, 9.154, 5.51], [10.047, 5.683, 11.044], [8.316, 4.594, 7.951], [7.659, 9.96, 11.732], [4.426, 3.384, 8.833], [3.655, 1.871, 12.592], [6.987, 5.274, 8.697], [2.023, 1.969, 10.657], [0.412, 2.685, 6.851], [1.203, 8.597, 7.497], [1.874, 0.763, 8.475], [1.94, 2.366, 6.434], [6.393, 6.775, 8.278], [8.15, 7.334, 13.44], [10.326, 4.081, 6.286], [7.068, 9.426, 5.981], [8.041, 10.284, 8.58], [0.317, 2.795, 8.479], [5.417, 8.441, 10.148], [2.799, 0.892, 11.608], [9.375, 7.399, 7.531], [2.1, 6.208, 7.08], [9.219, 7.242, 5.914], [4.06, 9.236, 6.24], [2.875, 1.327, 7.285], [0.109, 2.27, 12.924], [3.12, 4.274, 8.505], [8.546, 5.795, 5.588], [8.622, 5.015, 11.327], [6.086, 10.0, 12.131], [1.636, 7.568, 6.307], [8.241, 8.569, 12.361], [5.764, 4.244, 8.48], [7.473, 5.353, 10.242], [4.296, 3.234, 11.984], [8.265, 1.59, 6.416], [5.098, 7.743, 8.722], [0.581, 6.84, 10.635], [4.53, 3.068, 10.401], [7.733, 10.001, 10.111], [0.289, 7.352, 5.381], [3.415, 0.221, 6.241], [8.16, 5.838, 12.67], [1.297, 7.58, 11.859], [9.588, 9.929, 8.245], [6.749, 7.169, 14.227], [3.894, 0.03, 10.739], [8.402, 0.807, 12.252], [7.849, 1.303, 7.995], [10.303, 8.498, 8.294], [2.657, 5.803, 8.554], [1.564, 6.032, 9.676], [7.112, 9.356, 7.613], [8.732, 4.411, 6.407], [4.313, 8.902, 7.791], [8.168, 8.371, 5.379], [0.933, 1.683, 9.495], [1.866, 10.3, 12.323], [10.383, 8.045, 9.823], [4.19, 2.051, 7.931], [7.878, 3.098, 5.915], [5.75, 1.968, 18.595], [2.069, 5.79, 21.559], [2.774, 3.405, 20.53], [5.031, 1.38, 20.651], [0.387, 4.839, 26.633], [3.932, 6.646, 22.97], [3.888, 4.839, 26.634], [0.388, 10.088, 26.634], [9.14, 2.43, 24.624], [3.895, 1.266, 23.048], [5.574, 6.608, 21.061], [7.388, 10.087, 26.633], [9.316, 2.468, 22.497], [0.345, 10.418, 20.986], [5.759, 8.013, 22.52], [3.89, 10.088, 26.634], [2.048, 7.549, 22.495], [5.639, 10.405, 24.814], [5.637, 2.432, 24.624], [9.14, 10.404, 24.813], [6.984, 4.374, 14.754], [8.599, 2.096, 14.814], [0.178, 5.203, 21.012], [2.138, 8.937, 26.204], [3.885, 7.647, 26.571], [9.655, 1.501, 20.739], [9.139, 3.688, 26.206], [6.552, 2.402, 16.707], [3.889, 6.272, 25.104], [7.391, 4.838, 26.634], [7.391, 7.646, 26.574], [3.89, 2.398, 26.581], [9.1, 7.917, 22.53], [2.138, 5.157, 24.815], [2.269, 0.67, 21.163], [4.408, 8.088, 18.271], [9.139, 5.152, 24.811], [5.639, 3.687, 26.207], [9.139, 8.937, 26.205], [2.058, 1.624, 18.371], [0.389, 7.646, 26.578], [3.89, 1.026, 25.108], [2.133, 7.683, 24.62], [0.536, 3.664, 22.424], [0.389, 2.397, 26.58], [3.953, 8.446, 12.407], [4.024, 5.216, 21.358], [9.084, 2.76, 19.134], [2.14, 2.435, 24.626], [3.127, 9.476, 16.077], [7.298, 5.466, 21.044], [2.139, 3.689, 26.208], [0.455, 8.929, 22.326], [9.115, 6.535, 21.057], [2.229, 2.45, 22.454], [5.64, 5.155, 24.816], [5.64, 7.681, 24.622], [5.482, 2.401, 22.502], [7.378, 6.394, 22.929], [2.475, 8.184, 20.492], [5.858, 4.054, 21.418], [7.39, 1.022, 25.106], [0.388, 6.274, 25.104], [7.389, 1.74, 22.868], [0.284, 6.527, 23.006], [7.389, 2.396, 26.576], [0.39, 1.025, 25.107], [9.798, 1.433, 17.842], [7.391, 6.272, 25.104], [9.142, 7.68, 24.622], [5.639, 8.938, 26.204], [2.14, 10.409, 24.817], [2.365, 3.516, 18.664], [5.127, 10.701, 17.87], [0.736, 9.947, 19.079], [8.076, 6.727, 16.668], [7.495, 0.912, 19.314], [7.411, 6.136, 19.14], [9.675, 9.014, 16.766], [3.776, 3.752, 22.776], [0.823, 10.932, 17.43], [2.216, 8.489, 13.245], [3.356, 4.533, 12.342], [4.784, 9.14, 16.786], [0.013, 3.179, 14.657], [4.235, 3.158, 18.354], [6.093, 9.31, 20.646], [0.749, 6.315, 19.346], [9.002, 4.274, 17.57], [3.932, 10.21, 20.586], [8.749, 3.943, 21.166], [8.966, 9.34, 20.733], [4.359, 4.978, 14.706], [2.365, 7.194, 18.851], [1.769, 4.164, 14.446], [0.391, 1.155, 22.938], [5.869, 5.388, 13.55], [0.309, 3.688, 19.562], [7.552, 9.527, 19.48], [3.48, 5.734, 19.337], [9.822, 7.272, 16.299], [4.052, 9.238, 22.235], [6.79, 2.382, 14.871], [0.869, 1.909, 15.603], [9.479, 7.457, 14.365], [7.304, 5.078, 17.614], [7.098, 3.484, 19.055], [7.442, 8.946, 22.884]]}, "run_times": ["melt and quench of 2 cells with the learned potential PET-MAD, 64 runs (180 atoms): 2,871 to 10,060 s each on 4 vCPUs (AMD EPYC, Intel Xeon).", "r²SCAN relaxation, 128 runs (180 atoms): 181 to 1,734 s each on 16 vCPUs (AMD EPYC, Intel Xeon).", "HSE06 single point, 4 runs (180 atoms): 1,315 to 2,470 s each on 16 vCPUs (Intel Xeon)."]}